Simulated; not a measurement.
{"formula": "BaInGaF6", "space_group": "P3m1", "property": "surface energy and band edges", "of": {"face": "(1 1 -2 2)", "terminations": ["F, with In (out of InF) at 0.62 Å, F at 0.86 Å, half a plane of F at 1.56 Å and GaF at 1.71 Å beneath it as cut", "half a plane of F, with F (out of InF) at 0.89 Å, Ba at 1.02 Å and GaF at 1.64 Å beneath it as cut"]}, "method": {"name": "r²SCAN on a slab", "program": "dft"}, "notes": ["The cut isn't flat, but goes round some atoms.", "The slab's two sides differ, so its energy and stress are their means, and any pair of numbers is in the order of the terminations.", "The slab is bare and stoichiometric. A learned potential (PET-OMat) chose its cut and starting positions, from which r²SCAN relaxed it, with its middle held.", "The remaining notes are on the crystal's structure and ground state.", "The gap of a halide in r²SCAN is typically 25 to 35% too narrow, by our tests."], "caution": "Some of these results are doubtful; see the notes after them.", "structure": {"cell": {"a": 5.736, "c": 4.709}, "sites": [["Ba", "1a", 0, 0, 0], ["In", "1b", "1/3", "2/3", 0.4682], ["Ga", "1c", "2/3", "1/3", 0.6732], ["F", "3d", 0.5093, 0.4907, 0.9032], ["F", "3d", 0.8302, 0.1698, 0.4653]], "relaxed_in": "r²SCAN", "starting_structure": "a calculated one from the Alexandria database", "slab": {"atoms": 81, "thickness_A": 16.4, "surface_cell": {"a": 7.42, "b": 9.93, "gamma": 90.0}}}, "values": {"mean_surface_energy_J_per_m2": null, "ionisation_energy_eV": null, "electron_affinity_eV": null}, "ground_state": {"method": "r²SCAN", "program": "dft", "energy_above_hull_meV_per_atom": 43, "magnetic_order": "none"}, "notes_on_the_results": {"notes": ["Those differ slightly, which adds to the error of any difference between the runs, and can by itself fail a check.", "More than 3.5 Å below the face, neighbouring atoms move 0.7 Å against each other as the slab relaxes, so it may no longer be a piece of this crystal. So its figures are unreliable, and none is given as a value.", "The cut breaks 16.3 Ba–F (2.76 to 3.03 Å) and 12.2 In–F (2.69 to 2.87 Å) bonds per nm², besides 4.1 In–F (3.18 Å) contacts, for the two new faces together."], "on_the_method": {"known_error": "None applies, since it gives no value."}}, "run_times": {"this_property": ["The learned potential PET-OMat, first guess at the structure, which DFT may not use (9 atoms): 11 s on 4 vCPUs (Intel Xeon).", "The learned potential PET-OMat, screening and relaxations of candidate slabs, 6 runs (at most 128 atoms): from 83 s (1 face) to 5.8 min (12 faces) on 16 vCPUs (Intel Xeon), summing to 13 min.", "r²SCAN single point, 18 runs: from 7 s (9 atoms, 1,400 k-points) to 3.3 min (72 atoms, 50 k-points, cell with vacuum) on 16 vCPUs, summing to 14 min.", "r²SCAN single point, 7 runs: from 7 s (9 atoms, 96 k-points) to 41 s (45 atoms, 16 k-points, cell with vacuum) on 4 vCPUs, summing to 92 s.", "r²SCAN single point, 2 runs (45 atoms, cell with vacuum): 65 s (20 k-points) and 3.5 min (120 k-points) on 16 vCPUs (AMD EPYC).", "r²SCAN relaxation in a fixed cell, 4 runs (6 k-points, cell with vacuum): from 43 s (54 atoms, 6 steps) to 2.1 min (81 atoms, 10 steps) on 16 vCPUs (AMD EPYC), summing to 4.7 min.", "r²SCAN single point with band energies, 2 runs (81 atoms, 9 k-points, bands at 17 k-points, cell with vacuum): 2.1 to 2.3 min each on 16 vCPUs (AMD EPYC).", "r²SCAN single point with band energies, 2 runs (9 atoms, bands at 1 k-point): 5 s (48 k-points) and 5 s (80 k-points) on 4 vCPUs (AMD EPYC).", "HSE06 single point (9 atoms, 48 k-points): 9 s on 16 vCPUs (AMD EPYC).", "HSE06 single point (54 atoms, 4 k-points, cell with vacuum): 54 s on 16 vCPUs (AMD EPYC).", "Together these used 11 vCPU-hours.", "These runs were for 8 cuts of its faces together."]}}